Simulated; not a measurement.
{"formula": "TaNb2Rh3", "space_group": "P4/mmm", "property": "optical response and colour of a metal", "method": {"name": "r²SCAN", "program": "dft", "known_error": "In our tests on 21 metals, its reflectance near 633 nm missed the measured one by 4 percentage points in the median, but by 19 to 28 in copper, TiN and AuAl₂, and in an earlier test by 38 in VN."}, "notes": ["The spectrum is that of independent particles, without local fields or spin–orbit coupling. The free electrons' damping isn't calculated, but taken as 0.1 eV. The transitions between bands are smeared by 0.1 eV, and their lifetimes, which would smooth peaks and dips, are left out.", "A reflectance is a flat surface's at normal incidence, and the colour is that of its mirror reflection in daylight. They and ε are means over polarisations. The film is free-standing and has that mean ε, and the sunlight is AM1.5G. The sphere is far smaller than the wavelength, and a value for a range is a mean over photon energy.", "The lowest plasmon is taken as the first energy at which ε₁ rises through zero with an ε₂ under 2, or under 5 if that zero is sharp. The strongest peak of energy loss can lie far higher. Over 8 eV ε₁ often grazes zero, so the plasmon can be many eV wide, and another zero could have counted. Its energy hasn't been tested against measurement."], "values": {"unscreened_plasma_energy_of_free_electrons_eV": 7.15, "least_unscreened_plasma_energy_over_polarisations_eV": 6.87, "polarisation_of_plasmon_and_onset": "none, as they are those of the mean ε", "lowest_plasmon_eV": 10.02, "interband_onset_eV": null, "reflectance_percent": {"450 nm": 60, "550 nm": 63, "633 nm": 59, "650 nm": 58}, "permittivity_at_633_nm": {"ε1": 4.3, "ε2": 34}, "interband_ε2": {"0.5 eV": 48, "0.75 eV": 29, "1 eV": 21, "1.25 eV": 18, "1.5 eV": 19, "2 eV": 34, "3 eV": 19, "5 eV": 14}, "colour_CIELAB": {"L*": 83, "a*": -2, "b*": 1, "C*": 3}, "sunlight_absorbed_by_an_opaque_piece_percent": 34, "daylight_through_a_10_nm_film_percent": 13, "width_of_hyperbolic_range_eV": 0.0, "absorption_of_a_small_sphere_in_water_um2_per_um3": {"400 to 700 nm": 10, "700 to 1350 nm": 5.3}, "mean_interband_ε2_from_800_to_2500_nm": 25}, "structure": {"cell": {"a": 2.852, "c": 11.528}, "sites": [["Ta", "1a", 0, 0, 0], ["Nb", "2g", 0, 0, 0.3336], ["Rh", "1d", 0.5, 0.5, 0.5], ["Rh", "2h", 0.5, 0.5, 0.1637]], "relaxed_in": "r²SCAN", "starting_structure": "a calculated one from the Alexandria database"}, "ground_state": {"method": "r²SCAN", "program": "dft", "energy_above_hull_meV_per_atom": 29, "magnetic_order": "none"}, "notes_on_the_results": {"notes": ["The free electrons' plasma energy is 7.15 eV (7.3 across c and 6.9 along c). The mean ε₁ first rises through zero at 1.49 eV, but with an ε₂ of 20 that is too damped to count as a plasmon. The lowest zero that is sharp, or has little loss, is the plasmon at 10.02 eV.", "Up to 8 eV, the mean ε₂ of the transitions between bands has a local peak of 35 at 2.0 eV. It is already over 1 at 0.3 eV, the lowest energy that is looked at, so no onset is given. A clear window, in which it stays under 1 just above the plasmon, is looked for only where the plasmon lies under 5 eV.", "At 633 nm, by axis, ε is 2.5 + 41i across c and 7.8 + 22i along c. Depending on the polarisation, it reflects 64% across c and 51% along c, a contrast of 12 points by the unrounded values.", "Between 0.5 and 5 eV, a small sphere of it in water absorbs with its most prominent peak at 1.45 eV, where its cross-section for each volume is 8.6 μm² per μm³ and ε is −4.8 + 13i for the polarisation that absorbs most. By 5 eV that cross-section has risen further, to 39. The sphere's plasmon needs ε₁ near −3.5 and a small ε₂.", "From 3.03 eV to 4.41 eV, ε₁ is negative for one polarisation and positive for another, and that is the widest of several such stretches. But to count as hyperbolic it has to be larger in size than ε₂ in both, and no such range is 0.05 eV wide. Within that stretch it comes nearest at 3.52 eV, where ε is −6.4 + 15i across c and 4.8 + 15i along c."]}, "run_times": {"this_property": ["r²SCAN single point with independent-particle optics (6 atoms, 676 k-points, 338-point k-mesh for the optics, 107 bands, k·p interpolation between the k-points): 84 s on 4 vCPUs (AMD EPYC)."]}}